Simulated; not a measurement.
{"formula": "Hf2Ir5Si3", "space_group": "Cmc2_1", "property": "relaxed structure and formation energy", "method": {"name": "r²SCAN", "program": "our DFT code", "known_error": "On alloys and other crystals with few anions or none in our tests, it missed measured formation enthalpies by 0.05 eV per atom and volumes by 1.5% on average. Its competing phases and elements may have used any of our builds. Put on one zero, their energies agreed within 0.13 meV per atom in nine of ten, but about one magnetic run in fifty ended in another state."}, "notes": ["A learned potential took the relaxation's first steps, and DFT finished it. No distortion of lower symmetry was looked for, except any that an order of spins or orbitals brings, so the crystal may be unstable against one.", "The values with spin–orbit coupling rest on a further run, with no atom moved. All the others leave it out. In our tests on six compounds, our DFT code and VASP differed by 0.01 eV per atom on average in the coupling's effect on the formation energy.", "The hull is built from a list of measured and predicted phases of these elements, in the same method. Most of those were relaxed by a learned potential and then loosely by DFT, which in a few left the potential's cell as it was.", "In our tests the cohesive energies of 22 transition metals missed by 0.4 eV per atom on average, and a compound carries its elements' errors in proportion.", "The states at the Fermi level are averaged over about 0.1 eV.", "A label such as Hf1 counts that element's sites, in the structure's order.", "The formation energy is relative to hcp Hf, fcc Ir and diamond Si.", "Our list of phases has no other structure of this formula, so none was compared."], "structure": {"cell": {"a": 3.905, "b": 23.42, "c": 6.542}, "sites": [["Hf", "4a", 0, 0.0229, 0], ["Hf", "4a", 0, 0.3245, 0.0289], ["Ir", "4a", 0, 0.0967, 0.3611], ["Ir", "4a", 0, 0.207, 0.255], ["Ir", "4a", 0, 0.2068, 0.8369], ["Ir", "4a", 0, 0.3738, 0.545], ["Ir", "4a", 0, 0.4448, 0.1652], ["Si", "4a", 0, 0.1119, 0.7491], ["Si", "4a", 0, 0.2671, 0.5446], ["Si", "4a", 0, 0.4575, 0.794]], "relaxed_in": "r²SCAN", "before_relaxation": {"source": "a calculated one from the Alexandria database", "space_group": "Cmc2_1", "cell": {"a": 3.922, "b": 23.604, "c": 6.578}, "sites": [["Hf", "4a", 0, 0.023, 0], ["Hf", "4a", 0, 0.3249, 0.028], ["Ir", "4a", 0, 0.0967, 0.3611], ["Ir", "4a", 0, 0.2062, 0.2538], ["Ir", "4a", 0, 0.2072, 0.835], ["Ir", "4a", 0, 0.374, 0.5454], ["Ir", "4a", 0, 0.4447, 0.1663], ["Si", "4a", 0, 0.112, 0.7511], ["Si", "4a", 0, 0.267, 0.5424], ["Si", "4a", 0, 0.4579, 0.7942]]}}, "values": {"formation_energy_eV_per_atom": -0.918, "energy_above_hull_meV_per_atom": 72, "cohesive_energy_eV_per_atom": 7.15, "band_gap_eV": 0.0, "states_at_fermi_level_per_eV_per_atom": 0.31, "unenhanced_sommerfeld_coefficient_mJ_per_K2_per_mol_of_atoms": 0.74, "density_g_per_cm3": 15.57, "volume_Å3_per_atom": 14.96, "magnetic_order": "none", "formation_energy_with_spin_orbit_eV_per_atom": -0.903, "band_gap_with_spin_orbit_eV": 0.0, "states_at_fermi_level_with_spin_orbit_per_eV_per_atom": 0.33, "dimensions_of_bonding": 3, "is_polar": true, "nearest_neighbours_Å": {"Ir–Si": 2.29, "Hf–Si": 2.65, "Hf–Ir": 2.75}, "neighbours": {"Hf1": "5 Si (1 at 2.65, 2 at 2.78 and 2 at 2.82 Å), 8 Ir at 2.89 to 3.12 Å and 2 Hf at 3.44 Å", "Hf2": "10 Ir at 2.75 to 3.37 Å and 4 Si (2 at 2.85 and 2 at 2.90 Å)", "Ir1": "3 Si (2 at 2.37 and 1 at 2.56 Å), 5 Ir (1 at 2.68, 2 at 2.93 and 2 at 2.95 Å) and 4 Hf (2 at 2.90, 1 at 2.93 and 1 at 2.95 Å) [distorted cuboctahedron]", "Ir2": "3 Si (1 at 2.36 and 2 at 2.46 Å), 6 Ir at 2.68 to 3.05 Å and 3 Hf (2 at 2.75 and 1 at 3.12 Å)", "Ir3": "4 Si (1 at 2.29, 1 at 2.38 and 2 at 2.46 Å), 5 Ir (1 at 2.73, 2 at 2.86 and 2 at 3.04 Å) and 3 Hf (2 at 2.90 and 1 at 3.03 Å)", "Ir4": "4 Si (1 at 2.50, 1 at 2.55 and 2 at 2.77 Å), 7 Ir at 2.93 to 3.05 Å and 3 Hf (2 at 3.12 and 1 at 3.37 Å)", "Ir5": "4 Si (2 at 2.42, 1 at 2.44 and 1 at 2.45 Å), 5 Hf (2 at 2.89, 1 at 2.95 and 2 at 3.03 Å) and 3 Ir (2 at 2.95 and 1 at 2.99 Å) [distorted cuboctahedron]", "Si1": "6 Ir at 2.29 to 2.77 Å and 3 Hf (1 at 2.65 and 2 at 2.85 Å)", "Si2": "7 Ir at 2.36 to 2.50 Å and 2 Hf at 2.90 Å", "Si3": "5 Ir at 2.37 to 2.55 Å and 4 Hf (2 at 2.78 and 2 at 2.82 Å)"}, "shortest_distances_of_other_pairs_Å": {"Si–Si": 3.83}, "lowest_mixture_of_other_formulas": [{"formula": "Hf3Ir7Si4", "space_group": "C2/m", "share_of_atoms": 0.933, "formation_energy_eV_per_atom": -1.008, "structure_is_by_analogy": true}, {"formula": "IrSi", "space_group": "Pnma", "share_of_atoms": 0.067, "formation_energy_eV_per_atom": -0.731, "structure_is_from": "the Materials Project"}], "energy_above_that_mixture_meV_per_atom": 72}, "notes_on_the_results": {"notes": ["The relaxed crystal is itself among the listed phases, one from Alexandria.", "No lower state came from starting with parallel or opposed spins."]}, "run_times": {"relaxation_and_ground_state": ["The learned potential PET-MAD, first guess at the structure, which DFT may not use (20 atoms): 15 s on 4 vCPUs (Intel Xeon).", "Our DFT code, r²SCAN single point, 13 runs (20 atoms): from 48 s (36 k-points, spin-polarised) to 4.7 min (360 k-points) on 4 vCPUs, summing to 23 min.", "Our DFT code, r²SCAN relaxation (20 atoms, 120 k-points, 8 steps): 9.2 min on 4 vCPUs (AMD EPYC 7R43).", "Our DFT code, r²SCAN single point with band energies (20 atoms, 144 k-points, bands at 174 k-points): 2.7 min on 4 vCPUs (Intel Xeon 6975P-C).", "Our DFT code, r²SCAN single point with density of states (20 atoms, 100 k-points, 800-point k-mesh for the density of states): 77 s on 4 vCPUs (AMD EPYC 9R45).", "Our DFT code, r²SCAN+SOC single point with density of states (20 atoms, 100 k-points, 800-point k-mesh for the density of states): 1.7 min on 16 vCPUs (AMD EPYC).", "Together these used 2.9 vCPU-hours."]}}